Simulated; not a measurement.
{"formula": "FeTi4(PO4)6", "space_group": "P-1", "property": "electronic permittivity and Born charges", "method": {"name": "HSE06 perturbation theory, with the ions held, on the structure from r²SCAN+U (U = 2.5 eV on Fe and 1.4 eV on Ti), in its magnetic order", "program": "dft", "known_error": "In our tests of HSE06 on 15 magnetic insulators, beside four in which it gave no value or didn't finish, the electronic permittivity was typically 6% from the measured one, and no crystal's mean error was much over 10%, except in two compounds of Eu, whose values were 20 and 51% too high."}, "notes": ["The indices and the reflectance, at normal incidence, hold well below the gap and above the vibrations, and the polarisability is by Clausius and Mossotti's relation. A single permittivity is a mean over directions, and the single index and the reflectance follow from the mean electronic permittivity. The principal indices are listed lowest first, and the birefringence is their spread.", "Tensors have x along a and y in the plane of a and b, and a Born tensor is that of the atom at its site's listed position, with a row for each direction of the field. An element's sites are numbered in the structure's order.", "The structure's stability wasn't tested in HSE06.", "The remaining notes are on the crystal's structure and ground state.", "The crystal's structure is within 0.1 Å of space group R-3.", "In our tests on oxides, the gap in r²SCAN with a U missed measured ones by 0.5 eV on average, and was about as often too wide as too narrow.", "r²SCAN+U can choose the wrong magnetic order, or give one to a crystal that really has none.", "With a U, an order of the d orbitals can distort a crystal far more than it really does."], "caution": "The crystal's structure or ground state is in some doubt; see the notes after the results.", "structure": {"cell": {"a": 8.478, "b": 8.512, "c": 8.514, "alpha": 60.6, "beta": 60.71, "gamma": 60.7}, "sites": [["Fe", "1a", 0, 0, 0], ["Ti", "2i", 0.1448, 0.146, 0.1466], ["Ti", "2i", 0.3673, 0.3676, 0.3679], ["P", "2i", 0.0315, 0.7528, 0.4555], ["P", "2i", 0.2469, 0.5437, 0.9687], ["P", "2i", 0.4547, 0.0302, 0.7532], ["O", "2i", 0.0109, 0.1837, 0.3823], ["O", "2i", 0.0508, 0.9202, 0.2642], ["O", "2i", 0.0824, 0.7373, 0.9459], ["O", "2i", 0.1325, 0.301, 0.506], ["O", "2i", 0.1821, 0.383, 0.0091], ["O", "2i", 0.2219, 0.591, 0.4419], ["O", "2i", 0.2604, 0.0499, 0.9186], ["O", "2i", 0.2994, 0.5036, 0.1338], ["O", "2i", 0.3844, 0.0118, 0.1806], ["O", "2i", 0.4104, 0.5562, 0.7797], ["O", "2i", 0.4422, 0.2204, 0.5913], ["O", "2i", 0.4948, 0.867, 0.6986]], "relaxed_in": "r²SCAN+U (U = 2.5 eV on Fe and 1.4 eV on Ti)", "starting_structure": "a calculated one from the Materials Project"}, "values": {"electronic_permittivity": 3.35, "refractive_index": 1.83, "principal_refractive_indices": [1.817, 1.835, 1.839], "birefringence": 0.022, "reflectance_below_the_gap": 0.086, "electronic_polarisability_Å3_per_formula_unit": 46.2, "electronic_permittivity_tensor": [[3.34, -0.02, -0.02], [-0.02, 3.35, -0.03], [-0.02, -0.03, 3.36]], "born_charges_e": [{"site": "Fe", "mean": 2.39, "tensor": [[2.76, 0.33, 0.09], [0.26, 2.23, 0.22], [0.16, 0.08, 2.19]]}, {"site": "Ti1", "mean": 5.68, "tensor": [[5.91, 0.27, 0.06], [0.16, 5.6, 0.17], [0.23, -0.1, 5.53]]}, {"site": "Ti2", "mean": 5.91, "tensor": [[5.63, -0.34, -0.24], [-0.3, 5.99, -0.21], [-0.28, -0.08, 6.1]]}, {"site": "P1", "mean": 4.66, "tensor": [[3.99, 0.42, -0.66], [-0.61, 5.13, -0.03], [-0.41, 0.66, 4.88]]}, {"site": "P2", "mean": 4.66, "tensor": [[4.76, -0.69, -0.84], [0.37, 4.42, -0.71], [-0.2, -0.65, 4.81]]}, {"site": "P3", "mean": 4.63, "tensor": [[4.4, -0.81, 0.85], [-0.71, 4.67, 0.14], [-0.24, -0.4, 4.83]]}, {"site": "O1", "mean": -2.26, "tensor": [[-1.12, -0.33, -0.28], [-0.3, -2.04, -1.58], [-0.42, -1.52, -3.62]]}, {"site": "O2", "mean": -2.26, "tensor": [[-1.72, -0.79, 0.5], [-0.58, -2.22, 1.13], [0.24, 0.97, -2.84]]}, {"site": "O3", "mean": -2.26, "tensor": [[-2.7, 1.14, -0.43], [0.8, -2.79, 0.28], [-0.53, 0.43, -1.29]]}, {"site": "O4", "mean": -2.11, "tensor": [[-3.48, -0.38, 1.0], [-0.21, -1.25, 0.1], [1.11, 0.05, -1.61]]}, {"site": "O5", "mean": -2.27, "tensor": [[-2.09, -1.34, 0.73], [-1.35, -3.04, 1.07], [0.73, 1.28, -1.68]]}, {"site": "O6", "mean": -2.29, "tensor": [[-1.29, 0.6, 0.2], [0.96, -4.27, -0.63], [0.27, -0.96, -1.3]]}, {"site": "O7", "mean": -2.24, "tensor": [[-2.02, 0.16, 0.41], [0.31, -1.86, -1.18], [0.66, -1.02, -2.85]]}, {"site": "O8", "mean": -2.11, "tensor": [[-2.03, 0.2, -1.16], [0.16, -1.17, 0.41], [-1.31, 0.29, -3.12]]}, {"site": "O9", "mean": -2.27, "tensor": [[-4.0, 1.12, -0.7], [1.27, -1.56, 0.14], [-0.73, 0.24, -1.25]]}, {"site": "O10", "mean": -2.3, "tensor": [[-2.89, 0.18, 1.93], [-0.17, -1.09, 0.15], [1.67, -0.06, -2.92]]}, {"site": "O11", "mean": -2.28, "tensor": [[-1.5, 0.69, -1.22], [0.5, -1.91, 1.3], [-0.78, 1.39, -3.43]]}, {"site": "O12", "mean": -2.1, "tensor": [[-1.22, -0.27, -0.2], [-0.43, -3.75, -0.66], [-0.1, -0.56, -1.32]]}]}, "ground_state": {"method": "r²SCAN+U", "program": "dft", "energy_above_hull_meV_per_atom": 0, "magnetic_order": "ferromagnetic", "kind_of_order_is_decided_in_this_method": false}, "notes_on_the_results": {"notes": ["The remaining notes are on the crystal's structure and ground state.", "The crystal's relaxation began in space group R-3 with 35 atoms in the primitive cell, and didn't keep that symmetry.", "The magnetic order is undecided, since the lowest states are too close to rank with confidence. The spins lie 8.5 Å or more apart and hardly couple, so they would be paramagnetic at all but the lowest temperatures."]}, "run_times": {"this_property": ["HSE06 single point (35 atoms, 12 k-points, spin-polarised): 9.8 min on 16 vCPUs (AMD EPYC).", "HSE06 DFPT permittivity and Born charges with their ground state (35 atoms, 12 k-points, spin-polarised): 30 min on 32 vCPUs (AMD EPYC).", "Together these used 19 vCPU-hours."]}}